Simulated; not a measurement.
{"film": "amorphous In–Ga–Zn oxide (In:Ga:Zn = 3:1:2)", "defect": "an oxygen vacancy", "series": "Oxygen vacancies in amorphous In–Ga–Zn oxide (In:Ga:Zn = 3:1:2), from site to site", "method": "Plane-wave PAW DFT in our DFT code, at the one k-point (¼, ¼, ¼) and at the film's own fixed lattice. r²SCAN found the structures, with the middle of a smooth cutoff at 330 eV in the searches and then at 540 eV. HSE06, DD-PBE0 and HISS are single points at those structures, at 510 eV. DD-PBE0 has 1/ε∞ = 0.26 of exact exchange, by the film's calculated ε∞, and HISS is a double range-separated hybrid. An even number of electrons was relaxed without spin, and then tested for a lower magnetic state in r²SCAN, but in the hybrids only at saddles with a narrow gap. \"HSE06, relaxed\" is no single point, but has each structure converged again in HSE06. At each charge DFT relaxed starting structures about the site, and for a full shell that stayed there a learned potential proposed more. The lowest form at the site was taken, which needn't be the lowest in the cell. Where hops were searched, it then settled, step by step, into any lower minimum that it reaches with its electrons kept, either over less than 0.2 eV or, if that minimum is no hop away, by a way no higher than its lowest hop. Values are for the settled form unless they say otherwise. A vacancy lies at that O site of the perfect film which is left over when all O are matched to those by the least movement, so it can move while trapped electrons stay on some of the same metals. An ionised one often settles at another site, and its main level then includes that move. Annealing, which wasn't done, would let an ionised one find lower sites and the glass close up further about it, and so raise its levels. A formation energy has the Fermi level at the conduction edge, counts O from ½O₂ and H from ½H₂ at rest, and has Kumagai and Oba's correction for a charge's images. A level (q/q′) is the Fermi level at which those charges tie. Levels are counted from the same method's conduction edge in the perfect cell, with its atoms at rest, so a negative one is in the gap and a positive one in the band. That edge is at Γ, from a 2×2×2 mesh. Electrons that spread over more than a quarter of the atoms are the band's, and give no value. Atoms' shares and charges, lengths and harmonic wavenumbers are r²SCAN's. A free energy adds the ideal gas and three modes for each atom that comes or goes, and no other change in the film's vibrations or edges. To see whether the glass itself had relaxed, each full shell's form was undone, with any missing O put back in the best of up to 25 holes. A form one hop away wasn't, and may include such a gain. It's the end of one of the lowest few hops, and others may end lower. In, Ga and Zn count as bonded to O within 2.65, 2.35 and 2.5 Å, and to H within 2.45, 2.2 and 2.25. A bond to O is broken or made if it passes that by 0.15 Å on both sides. Coordinates are in Å from the O, the vacant site, the H or the middle of two H.", "film's_making": "The film is modelled by 7 cubic, periodic and stoichiometric cells of 168 atoms, with no surface and no hydrogen of their own. A learned potential cooled each from a melt, at 10 K/ps from 1,900 to 700 K, at no pressure. 1 more of this film's cells was dropped for beginning to crystallise. r²SCAN relaxed the cells to zero pressure, though a cube keeps a shear stress of about 1 GPa, and aged them: it put a vacancy (neutral, and +2) or a proton at each O, or a hydride beside each metal atom, relaxed, undid that and relaxed again, and kept any form that was over 0.04 eV lower with no O–O or metal–metal bond. A wider search can still find lower ones. A sputtered or ALD film isn't made so, and its structure may differ.", "known_errors": "At 34 sites r²SCAN's search was repeated with twice the effort and another seed. Of their 60 forms, 49 kept their energy within 0.05 eV. Seven came out lower, by up to 0.4 eV (about 30% of r²SCAN's gap), and four higher, by up to 0.75. Forms in five compositions were relaxed again in cells eight times as large, in r²SCAN at the lower cutoff and with no new search. Some bare vacancies then gave their electrons to the band, and fell by 0.4 to 1.5 eV (30% of r²SCAN's gap or more), so the small cell can hold forms that a film wouldn't. They were all three neutral ones whose filled level lay within 0.3 eV of the conduction edge, three of 13 from there to 0.7, and seven of nine at +1 within 0.6, but none of 13 deeper forms. With electrons kept at the defect, 39 levels moved by 0.05 eV (root mean square; 4% of that gap), and 81 formation energies by 0.06, but 20 others, in which more than five atoms move over 0.5 Å, by 0.18 (15%). At the same structures, 16 r²SCAN levels differed in VASP by 0.04 eV, and 40 formation energies by 0.07 (root mean squares; 3 and 5% of the gap). From each method's conduction edge, 29 levels lay on average 0.57 eV higher in r²SCAN than in the RPA with G₀W₀'s edge, and 0.40 higher in HSE06 (19 and 14% of G₀W₀'s gap). DD-PBE0's and HISS's differed from the RPA's by 2 and 5% of it (root mean squares), though their gaps are 17% wider. Where the ionised vacancy barely stays at its site, how far it settles depends on the search. ", "lab_check": "We found no measured thermodynamic level or formation energy of this defect in an amorphous film, so those and their trends with composition are unchecked. In crystalline ZnO, each method makes the vacancy deep, with no stable +1 charge, as is observed. Its filled level's depth there was 32% (1.0 eV) less than its absorption peak's energy in HSE06, which misses our bar of 0.8 eV, and 9 to 11% less in DD-PBE0 and HISS. With no bar set, 53 neutral vacancies' filled levels in amorphous InGaZnO₄ were compared with the mean optical depths of states in two sorts of transistor, which were put down to vacancies only by comparison with DFT. On average HSE06's were 17 and 31% too shallow, DD-PBE0's 36 and 13% too deep, and HISS's within 15%. HSE06's gap of amorphous InGaZnO₄ is 21% under measured ones, and DD-PBE0's and HISS's are 8 to 9% over.", "cell": {"atoms": "In36 Ga12 Zn24 O96", "side_Å": 12.89, "film's_density_g/cm³": 6.19}, "site": "cell 7, site 147 (In3Ga), an O that was chosen at random, apart from its cell's others", "that_O_in_the_perfect_film": {"its_metals_(and_how_many_O_each_has)": "Ga at 1.95 Å (4 O), In at 2.08 Å (5 O), In at 2.19 Å (5 O), In at 2.27 Å (6 O)", "Bader_charge_e": -1.28, "electron's_potential_energy_over_the_mean_at_O_eV": -0.75, "atoms_within_3.5_Å_xyz": "O 0.00 0.00 0.00; Ga -0.81 -1.37 -1.13; In 0.89 1.67 -0.86; In 1.53 -0.52 1.48; In -1.56 -0.17 1.63; O -2.08 -1.66 0.17; O 1.69 -0.07 -2.09; O -0.02 -1.65 2.28; O -0.77 1.79 2.08; O 0.33 -2.76 -1.34; O -1.21 -0.88 -2.89; O 2.80 -1.68 0.31; Zn 2.11 -2.01 -1.54; O -0.54 3.01 -1.51; O 2.13 1.28 2.34; O -3.02 0.98 -1.27"}, "cell's_gap_eV": {"r²SCAN": 1.17, "HSE06": 2.23, "DD-PBE0": 3.02, "HISS": 3.18, "HSE06, relaxed": 2.19}, "calculated_static_permittivity_in_the_correction": 13.9, "charges": [{"charge": "+2", "starting_structures": "28, of which 7 went to another place or bonding", "has_settled_at_another_O_site": {"its_metals_(and_how_many_O_each_has)": "Ga at 1.85 Å (5 O), Zn at 1.91 Å (4 O), In at 2.16 Å (6 O)", "Bader_charge_e": -1.3, "electron's_potential_energy_over_the_mean_at_O_eV": 0.27}, "from_the_chosen_site_Å": 2.85, "film's_change": {"furthest_move": "O by 2.76 Å", "move_over_0.5_Å": "5 O", "bonds_broken": "2 In–O, 2 Ga–O and 3 Zn–O", "bonds_made": "3 In–O, 1 Ga–O and 2 Zn–O"}, "atoms_within_3.5_Å_xyz": "Zn 1.27 0.82 1.04; Ga -1.51 1.27 -0.33; O 0.11 2.05 -0.02; O -1.93 -0.55 -0.49; In -0.92 -2.38 -0.48; O 2.58 -0.51 0.32; O 0.39 0.30 2.65; O 0.67 -1.76 -2.01; O -2.42 1.29 1.29; In 2.19 -2.36 -0.57; In 1.71 -0.18 -2.95; O 2.57 1.39 -1.78", "formation_energy_eV": {"r²SCAN": 2.51, "HSE06": 2.64, "DD-PBE0": 3.33, "HISS": 3.57}, "of_which_the_images'_correction_in_r²SCAN_eV": 0.31, "a_lower_form_one_hop_away": {"hop": "the vacancy moves", "barrier_in_r²SCAN_eV": 0.26, "formation_energy_eV": {"r²SCAN": 2.0, "HSE06": 2.1, "DD-PBE0": 2.79, "HISS": 3.02, "HSE06, relaxed": 2.21}}, "formation_energy_at_the_chosen_site,_before_it_settles_eV": {"r²SCAN": 3.78, "HSE06": 3.98, "DD-PBE0": 4.7, "HISS": 5.13, "HSE06, relaxed": 4.1}}, {"charge": "+1", "starting_structures": "3", "trapped_electrons": {"of_the_highest_filled_level": "In with 4 O has 19% (and gains 0.37 e), In with 4 O has 13% (and gains 0.28 e)", "closest_of_those_metals": "In–In at 2.98 Å, against 3.27 in the perfect film"}, "film's_change": {"furthest_move": "Ga by 0.92 Å", "move_over_0.5_Å": "1 Ga", "bonds_broken": "1 Zn–O", "bonds_made": "1 Ga–O and 1 Zn–O"}, "trapped_electrons'_Kohn–Sham_level_eV": {"r²SCAN": -0.83, "HSE06": -1.46, "DD-PBE0": -2.21, "HISS": -2.11, "HSE06, relaxed": -1.43}, "formation_energy_eV": {"r²SCAN": 3.35, "HSE06": 3.36, "DD-PBE0": 3.73, "HISS": 4.1, "HSE06, relaxed": 3.43}, "of_which_the_images'_correction_in_r²SCAN_eV": 0.09}, {"charge": "0", "starting_structures": "35", "trapped_electrons": {"of_the_highest_filled_level": "In with 4 O has 18% (and gains 0.59 e), In with 4 O has 13% (and gains 0.43 e)", "closest_of_those_metals": "In–In at 2.78 Å, against 3.27 in the perfect film"}, "film's_change": {"furthest_move": "Ga by 0.90 Å", "move_over_0.5_Å": "1 Ga", "bonds_broken": "1 Zn–O", "bonds_made": "1 Ga–O and 1 Zn–O"}, "atoms_within_3.5_Å_xyz": "In 0.85 1.57 -0.59; In 1.54 -0.32 1.32; In -1.57 -0.20 1.61; O -2.09 -1.55 0.07; O 0.00 -1.59 2.10; O 1.61 -0.14 -2.12; O -0.72 1.77 1.95; Ga -1.26 -2.11 -1.46; O 0.34 -2.93 -1.37; Zn 2.02 -2.02 -1.56; O 2.79 -1.66 0.25; O -0.51 2.91 -1.46; O -1.28 -1.08 -3.00; O -3.08 1.00 -1.33", "trapped_electrons'_Kohn–Sham_level_eV": {"r²SCAN": -0.55, "HSE06": -1.15, "DD-PBE0": -1.87, "HISS": -1.68, "HSE06, relaxed": -1.25}, "formation_energy_eV": {"r²SCAN": 2.97, "HSE06": 2.68, "DD-PBE0": 2.7, "HISS": 2.98, "HSE06, relaxed": 2.71}}], "level_(+2/0)_from_the_conduction_edge_eV": {"r²SCAN": 0.23, "HSE06": 0.02, "DD-PBE0": -0.32, "HISS": -0.29}, "that_level_with_the_lower_forms_one_hop_away_eV": {"r²SCAN": 0.49, "HSE06": 0.29, "DD-PBE0": -0.05, "HISS": -0.02, "HSE06, relaxed": 0.25}, "stable_charge_at_the_conduction_edge,_before_any_hop": {"r²SCAN": "+2", "HSE06": "+2", "DD-PBE0": "0", "HISS": "0"}, "those_methods_agree_on_it": false, "levels_with_every_charge_at_the_chosen_site_eV": {"(+2/0)": {"r²SCAN": -0.4, "HSE06": -0.65, "DD-PBE0": -1.0, "HISS": -1.07, "HSE06, relaxed": -0.7}, "(+2/+1)": {"r²SCAN": -0.43, "HSE06": -0.63, "DD-PBE0": -0.97, "HISS": -1.02, "HSE06, relaxed": -0.67}, "(+1/0)": {"r²SCAN": -0.37, "HSE06": -0.68, "DD-PBE0": -1.03, "HISS": -1.13, "HSE06, relaxed": -0.72}}, "correlation_energy_U_there,_the_second_electron's_level_less_the_first's_eV": {"r²SCAN": 0.06, "HSE06": -0.06, "DD-PBE0": -0.06, "HISS": -0.1, "HSE06, relaxed": -0.05}, "repeats": [{"method": "Exact exchange with RPA correlation in our DFT code, on r²SCAN's orbitals, with a screening cutoff of 200 eV and at the same k-point and structures. The program warns of so coarse a mesh, but in one InGaZnO₄ cell a 2×2×2 one moved a level and two barriers by under 0.01 eV (about 1% of a barrier). The gap and the edge are G₀W₀'s, on r²SCAN, with a 2×2×2 mesh and a screening cutoff of 100 eV, and the images' correction is r²SCAN's.", "cell's_gap_eV": 2.51, "level_(+2/0)_from_the_conduction_edge_eV": -0.31}], "notes": ["At charge +2, relaxing in HSE06 led to another structure, with a move of 0.6 Å, so that has no value."], "note_on_the_runs": "A run of rough relaxations has up to four, with the time of all and the steps of the longest.", "run_times": ["rough r²SCAN relaxations of a search, in our DFT code, 29 runs (167 to 168 atoms): 68 to 641 s each on 8 vCPUs (AMD EPYC, Intel Xeon).", "relaxations with a learned potential, and not DFT, 2 runs (167 atoms): 7 s each on one shared H100.", "r²SCAN relaxation and single point, in our DFT code, 4 runs (167 atoms): 203 to 625 s each on 8 vCPUs (AMD EPYC).", "single points in HSE06, DD-PBE0, HISS, with the search for lower states, in our DFT code, 5 runs (167 to 168 atoms): 37 to 181 s each on one H200.", "HSE06 relaxation and single point, in our DFT code, 5 runs (167 to 168 atoms): 22 to 65 s each on one H200.", "the molecule O₂ in each method, in our DFT code (2 atoms): 46 s on one H200.", "r²SCAN force constants by finite differences, in our DFT code (168 atoms): 235 s on 8 vCPUs (AMD EPYC).", "single point with r²SCAN, then GW, in our DFT code (168 atoms): 40 s on one H200.", "single point with r²SCAN, then the RPA, in our DFT code, 2 runs (167 atoms): 87 to 89 s each on one H200.", "r²SCAN relaxation and single point, in our DFT code (168 atoms): 12 s on one H200.", "single points in r²SCAN, HSE06, DD-PBE0, HISS, with the search for lower states, in our DFT code (168 atoms): 132 s on one H200.", "single points in HSE06, with the search for lower states, in our DFT code (168 atoms): 43 s on one H200."]}